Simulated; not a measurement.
{"formula": "Ca5Ag5Zn2", "space_group": "C2/m", "property": "orbital make-up of the electronic states", "method": {"name": "r²SCAN, with Löwdin's projections of the states", "program": "our DFT code", "known_error": "In our tests on 61 crystals, our DFT code and VASP agreed within 0.05 eV on a centre and 1 point on a share nine times in ten, but another choice of orbitals often changes a share by 10 to 60% of itself, and typically moves a centre by 0.1 eV, or by 0.3 for an early metal's d and 0.7 for a metal's p."}, "notes": ["Our DFT code projects the states on free atoms' orbitals, made orthogonal by Löwdin's method, and our own script averages over energy, so counts and shares are approximate.", "A shell's centre is the mean energy of the middle 80% of its filled states, over all its element's atoms, and its marks are the means around their 10% and 90% points. Its count includes its share of the bonds, so a formally empty shell has one too.", "In our tests against measurement (in arXiv:1505.05245 and arXiv:2007.11150), r²SCAN put the d states of Zn and Cd 1.6 to 3.2 eV too high.", "Energies are from the Fermi level, and states are counted down to −12 eV, or −17 for Zn 3d. A shell may have gaps between its marks, so its centre is a mean and needn't be a level. Weight in a distant band can pull a mark far out, and the centre too.", "Densities of states are of both spins, and are converged to about 5%, except beside narrow peaks and in dips. Those at the Fermi level are averaged over about 0.1 eV, so beside a steep edge they take in its tail.", "The empty d shell of Ca is projected on for the shares, and not for the counts.", "The d shell of Ca is wide enough to take in part of the neighbours' states, so its weight at the Fermi level can be too high."], "caution": "Some of these results are doubtful; see the notes after them.", "structure": {"cell": {"a": 15.579, "b": 4.397, "c": 11.357, "beta": 130.27}, "sites": [["Ca", "2a", 0, 0, 0], ["Ca", "4i", 0.1053, 0, 0.4194], ["Ca", "4i", 0.206, 0, 0.8304], ["Ag", "2d", 0, 0.5, 0.5], ["Ag", "4i", 0.261, 0, 0.3299], ["Ag", "4i", 0.4424, 0, 0.1731], ["Zn", "4i", 0.3559, 0, 0.7387]], "relaxed_in": "r²SCAN", "starting_structure": "a calculated one from the Alexandria database"}, "values": {"filled_shells": {"Ag 4d": {"electrons_per_atom": 9.9, "centre_eV": -5.1, "lower_mark_eV": -5.7, "upper_mark_eV": -4.5}, "Zn 3d": {"electrons_per_atom": 10.0, "centre_eV": -7.64, "lower_mark_eV": -7.7, "upper_mark_eV": -7.4}}, "states_at_the_fermi_level_per_eV_per_atom": 0.51, "mean_states_per_eV_per_atom_in_ranges_from_the_fermi_level": {"−1.5 to 0 eV": 0.38, "−0.3 to 0 eV": 0.44, "0 to 0.3 eV": 0.57, "0 to 1.5 eV": 0.66}, "shares_at_the_fermi_level_percent": {"Ca 3d": 41, "Ag 4d": 2, "the rest": 56}, "states_at_the_fermi_level_per_eV_per_atom_of_its_element": {"Ca 3d": 0.51, "Ag 4d": 0.029, "Zn 3d": 0.005}}, "ground_state": {"method": "r²SCAN", "program": "our DFT code", "energy_above_hull_meV_per_atom": 48, "magnetic_order": "none"}, "notes_on_the_results": {"notes": ["Within 1.5 eV of the Fermi level the density of states, per eV and atom and averaged over about 0.1 eV, is highest (0.80) at +0.65 eV. Within 1.5 eV of the Fermi level it is lowest (0.27) at the lower end of that range.", "The rest of the states lies in shells that aren't named, such as most elements' outer s, or in no orbital, as between the atoms. At the Fermi level it is so large that the named shells are a poor description. Most metals' empty p shells aren't projected on, so their neighbours' counts and shares take in part of that weight."]}, "run_times": {"this_property": ["Our DFT code, r²SCAN single point with density of states, 2 runs (12 atoms, 9×9×9 k-mesh, 16×16×16 k-mesh for the density of states): 3.5 to 3.7 min each on 16 vCPUs (AMD EPYC).", "Of these, the runs added for the analysis of the shells (methods run: r²SCAN) used 59 vCPU-minutes.", "Of these, the runs added for the analysis of the Fermi level (methods run: r²SCAN) used 55 vCPU-minutes.", "A calculation may also rest on runs that weren't added for it."]}}